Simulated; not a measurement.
{"formula": "Mg2VN3", "space_group": "Cmc2_1", "property": "point defect", "of": {"defect": "V on Mg's site"}, "method": {"name": "HSE06 supercell at one k-point, with the atoms held where r²SCAN left them after a search in PBEsol, and corrected for its size", "program": "VASP 6.6.1, with our DFT code for the band gap and the permittivities, and pydefect 0.10.1 for the correction"}, "notes": ["Charges from +3 to −1 were calculated, in a supercell of 72 atoms whose images lie 9.8 Å apart. There, at one mean-value k-point, away from Γ, VASP relaxed 25 defect structures with PBEsol, and then, with r²SCAN, the best at each charge that the defect held. A relaxation stops, often at its first step in the second functional, once it is predicted to gain under 4 meV more in the first or 8 meV in the second, and that gain is counted. One that runs out of steps may have up to 50 meV left. The size correction (after Kumagai and Oba) uses a static permittivity of 10.4 to 14.4 by axis.", "VASP then ran HSE06 on five of the defect's structures and on the perfect cell, with the atoms held. Those are the states that were stable in r²SCAN or might become so, with any other spin that lay lowest in PBEsol but that neither of the two could hold, and the hybrid hasn't tested any other charge. The valence-band top is the perfect cell's highest level, moved by r²SCAN's step from its k-point to the true top, and the gap of 3.1 eV is HSE06's by our DFT code.", "Where V has a partly filled d or f shell, its levels are less sure, since its structures and spins come from semilocal functionals, and a hybrid too can misplace such a shell.", "Only the nearest neighbours are listed, so longer bonds may be left out.", "The remaining notes are on the crystal's structure and ground state.", "The gap in r²SCAN is typically 20 to 30% too narrow, by our tests."], "caution": "Some of these results are doubtful; see the notes after them.", "structure": {"cell": {"a": 9.849, "b": 5.788, "c": 5.05}, "sites": [["Mg", "8b", 0.1648, 0.1661, 0], ["V", "4a", 0, 0.3361, 0.4943], ["N", "4a", 0, 0.3641, 0.1296], ["N", "8b", 0.1484, 0.1839, 0.5824]], "relaxed_in": "r²SCAN", "starting_structure": "a calculated one from the Materials Project"}, "values": {"host_band_gap_eV": 3.06, "stable_charges": [3, 2, 1, 0, -1], "transition_levels": [{"charges": "+3/+2", "above_valence_band_eV": 0.84, "below_conduction_band_eV": 2.22}, {"charges": "+2/+1", "above_valence_band_eV": 1.43, "below_conduction_band_eV": 1.62}, {"charges": "+1/0", "above_valence_band_eV": 2.58, "below_conduction_band_eV": 0.47}, {"charges": "0/-1", "above_valence_band_eV": 2.78, "below_conduction_band_eV": 0.28}]}, "ground_state": {"method": "r²SCAN", "program": "our DFT code", "energy_above_hull_meV_per_atom": 0, "magnetic_order": "none"}, "notes_on_the_results": {"notes": ["As the Fermi level rises through the gap, the defect's charge goes from +3 to +2, then +1, then 0, then −1. (+3/+2) lies 0.84 eV above the valence-band top and 2.22 eV below the conduction-band bottom. (+2/+1) lies 1.43 eV above the valence-band top and 1.62 eV below the conduction-band bottom. (+1/0) lies 2.58 eV above the valence-band top and 0.47 eV below the conduction-band bottom. (0/−1) lies 2.78 eV above the valence-band top and 0.28 eV below the conduction-band bottom.", "Counting from the valence-band top, the study from r²SCAN's energies, in the same gap, has (+3/+2) at 1.16 eV; (+2/+1) at 1.63 eV; (+1/0) at 2.47 eV; (0/−1) at 2.71 eV. Not all of that study's levels are settled.", "At a charge of +3, it has 4 N at 1.82 to 1.89 Å, where Mg had 4 N at 2.07 to 2.12 Å. At a charge of +2, with one unpaired electron and 78% of the atoms' spin on one V, it has 4 N at 1.88 to 1.94 Å, where Mg had 4 N at 2.07 to 2.12 Å. At a charge of +1, with two unpaired electrons and 80% of the atoms' spin on one V, it has 4 N at 1.96 to 2.00 Å, where Mg had 4 N at 2.07 to 2.12 Å. At a charge of 0, with three unpaired electrons and 77% of the atoms' spin on two V, it has 4 N at 1.95 to 2.00 Å, where Mg had 4 N at 2.07 to 2.12 Å. At a charge of −1, with four unpaired electrons and 56% of the atoms' spin on two V, it has 4 N at 1.93 to 1.98 Å, where Mg had 4 N at 2.07 to 2.12 Å.", "At a charge of 0, HSE06 leaves a force of 1.6 eV/Å, net of any in the perfect cell, on an atom, so that state might gain up to some tenths of an eV by relaxing.", "In r²SCAN another spin lay about as low at a charge of 0. The hybrid may not have been run with that spin, so such a charge may be more stable than it seems here.", "The charge 0 is stable by only 0.10 eV, which is within this method's error, so it may not be stable at all. HSE06 often makes so wide a gap too narrow, by a few tenths of an eV or, in the widest, by over 2 eV, so levels may lie further from one edge or both than is given, and one just inside the true gap may be missed."], "on_the_method": {"known_error": "This sort of defect wasn't checked systematically, but donors' levels deeper than 0.1 eV were 0.3 eV from measured ones on average, and anion vacancies' 0.5 eV."}}, "run_times": {"this_property": ["Our DFT code, r²SCAN single point (12 atoms, 72 k-points): 5 s on 4 vCPUs (Intel Xeon 6975P-C).", "Our DFT code, HSE06 single point with band energies (12 atoms, 64 k-points, bands at 4 k-points): 47 s on 16 vCPUs (Intel Xeon).", "Our DFT code, r²SCAN single point with band energies (12 atoms, 126 k-points, bands at 4 k-points): 15 s on 4 vCPUs (Intel Xeon).", "Our DFT code, r²SCAN DFPT Γ-point phonons, permittivity and Born charges with their ground state (12 atoms, 96 k-points, further k-points of its own for the field's response): 87 s on 4 vCPUs (Intel Xeon Platinum 8175M).", "pydefect, finite-size charge corrections, 29 runs: 2 to 3 s each on 4 vCPUs (AMD EPYC), summing to 64 s.", "Its runs, timed or not, include those on the perfect crystal, and the semilocal search for the defect's structures."]}}